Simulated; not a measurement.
{"film": "amorphous Ga₂O₃", "defect": "an oxygen vacancy", "method": "Plane-wave PAW DFT in VASP 6.6.1, with the potentials In_d, Ga_d_GW, Zn, O and H, at 450 eV, in a periodic amorphous cell of about 72 metal atoms, made self-consistent at the one k-point (¼, ¼, ¼). Each run begins with a rough one in PBEsol, which in a charged cell gives a BRMIX warning, as it starts from neutral atoms. Every run is a single point at a structure that r²SCAN relaxed in our DFT code, in a cell that a learned potential had quenched. A defect's structure is a minimum from a search about one site. It needn't be the lowest there, nor its charge the stable one. The cell has one defect for about 100 O, and a uniform background cancels any charge. Its O are matched to the perfect film's by the least movement, which also names any vacant site, and a distance from the defect is from the nearest of that site and its H. r²SCAN and LAK are meta-GGAs, and HSE06 is a screened hybrid. A quadrupole coupling, as NMR sees it, is C_Q = eQV_zz/h, where V_zz is the largest principal value in size of the electric field gradient at the nucleus, with the atoms at rest and no spin. η is that tensor's asymmetry, from 0 to 1, and near 1 the sign of C_Q means little. Q is 2.85783 for ²H, −25.58 for ¹⁷O, 772 for ¹¹⁵In, 107 for ⁷¹Ga and 122 for ⁶⁷Zn, in mb (Pyykkö, Mol. Phys. 116, 1328, 2018), the last good to 8%. The cores are frozen, so their polarisation is left out. The atoms described are any H, any hydroxyl's O, the nearest metal to any H on metal and, where electrons are trapped, the nearby metal or pair of metals whose spheres gain most s electrons in r²SCAN. Beside an H, those must also match the metals that hold the electrons in our DFT code. If that leaves no O or no metal, the most changed one is added, which is that within 4 Å whose 1s level the defect moves most, up or down. In, Ga and Zn count as bonded to O within 2.65, 2.35 and 2.5 Å, and to H within 2.45, 2.2 and 2.25, and H to O within 1.3.", "film's_making": "The film is modelled by 8 cubic, periodic and stoichiometric cells of 180 atoms, with no surface and no hydrogen of their own. A learned potential cooled each from a melt, at 10 K/ps from 1,900 to 700 K, at no pressure. r²SCAN relaxed the cells to zero pressure, though a cube keeps a shear stress of about 1 GPa, and aged them: it put a vacancy (neutral, and +2) or a proton at each O, or a hydride beside each metal atom, relaxed, undid that and relaxed again, and kept any form that was over 0.04 eV lower with no O–O or metal–metal bond. A wider search can still find lower ones. A sputtered or ALD film isn't made so, and its structure may differ.", "known_errors": "Against PySCF's r²SCAN with all electrons in 11 small molecules, the gradients at In, Ga and Zn were on average 10 to 12% too small with the usual potentials, and 2 to 4% with semicore ones, which free the next s and p shells. With either they were about 4% too small at O, and 3% too large at H. In four cells of amorphous InGaZnO₄, semicore potentials raised In's by 10%, Ga's by 9% and Zn's by 4%. No value here is corrected for that. In five defects' cells with the usual potentials, a cutoff of 600 eV or four k-points moved an element's in r²SCAN by under 1% on average. No larger cell was tried, and no second code has repeated a film.", "lab_check": "Against seven measured couplings of Zn, Ga and O in crystalline oxides and hydroxides, r²SCAN's median miss was 20%, which misses our bar of 15%, LAK's 20% and HSE06's 18%. r²SCAN's were 20 to 26% too small at three Ga, 43% at the one Zn, and up to 17% too large at three O. With semicore potentials, which we tried afterwards, its median miss was 18%. We found none at In or H, or in a film.", "series": "Quadrupole couplings: oxygen vacancies in amorphous Ga₂O₃", "cell": {"name": "cell 6, site 112, from a later search", "atoms_with_no_defect": "Ga72 O108", "side_Å": 12.91, "film's_density_g/cm³": 5.26}, "charge": "+2", "metals_about_the_vacant_site_in_the_perfect_film": "Ga3", "atoms_within_4_Å_of_the_defect_or_described_below,_by_their_numbers_in_this_cell,_xyz_in_Å": "the vacant site: 0.00 0.00 0.00; O 141: 0.67 1.52 0.57; Ga 41: -0.03 0.13 1.76; O 117: -1.90 -0.28 1.12; Ga 7: -0.22 -2.03 -1.37; Ga 22: -2.40 0.44 -0.48; Ga 33: 0.08 2.29 -1.01; O 126: -1.73 -0.85 -1.62; O 73: 0.78 1.24 -2.31; O 91: 1.50 -1.43 -1.81; O 138: 0.08 -1.68 2.22; O 162: -1.73 2.03 -1.10; O 109: 2.12 0.08 2.01; Ga 4: 2.55 1.45 0.88; Ga 10: 2.37 0.30 -2.18; O 119: -0.83 -3.17 -0.06; O 122: -0.51 1.24 3.16; O 104: 3.27 1.02 -0.71; Ga 14: -1.24 -2.90 1.73; O 163: -2.68 2.42 1.45", "about_this_form": ["A wider search in r²SCAN has since found a lower form at this site and charge.", "The film doesn't go back once this defect is undone, so its changes include a lasting rearrangement."], "nuclei": [{"nucleus": "¹⁷O of atom 117", "is": "the most changed O within 4 Å", "neighbours_(and_how_many_O_each_metal_has)": "Ga at 1.83 Å (4 O), Ga at 2.01 Å (5 O), Ga at 2.10 Å (5 O)", "from_the_defect_Å": 2.22, "in_the_perfect_film": "Ga at 1.81 Å (4 O), Ga at 1.86 Å (5 O), Ga at 2.15 Å (5 O)", "moved_from_there_Å": 0.53, "in_the_perfect_film_in_r²SCAN": {"C_Q_MHz": 3.57, "η": 0.76}, "C_Q_MHz": {"r²SCAN": 6.03, "LAK": 5.8, "HSE06": 6.15}, "η": {"r²SCAN": 0.45, "LAK": 0.47, "HSE06": 0.42}}, {"nucleus": "⁷¹Ga of atom 41", "is": "the most changed metal within 4 Å", "neighbours": "O at 1.85, 1.88, 1.96, 2.01 and 2.17 Å; nearest metal Ga at 3.03 Å", "from_the_defect_Å": 1.77, "in_the_perfect_film": "O at 1.83, 1.84, 1.85 and 1.88 Å; nearest metal Ga at 3.04 Å", "moved_from_there_Å": 0.5, "in_the_perfect_film_in_r²SCAN": {"C_Q_MHz": 8.2, "η": 0.47}, "C_Q_MHz": {"r²SCAN": -17.4, "LAK": -17.6, "HSE06": -18.0}, "η": {"r²SCAN": 0.77, "LAK": 0.77, "HSE06": 0.74}}], "other_atoms_within_4_Å": {"columns": "the atom (and its neighbours), its distance from the defect in Å, C_Q in MHz in the perfect film in r²SCAN, the same here in r²SCAN, LAK and HSE06, and η here in r²SCAN", "rows": ["O 141 (Ga3) 1.76 4.95 6.20 5.82 6.37 0.35", "Ga 7 (4 O, was 5 O) 2.46 4.5 19.4 19.5 19.8 0.67", "Ga 22 (4 O) 2.49 -18.9 -13.7 -13.7 -14.0 0.76", "Ga 33 (4 O) 2.50 -12.2 -13.4 -13.4 -13.8 0.13", "O 126 (Ga3) 2.52 4.67 5.97 5.61 6.14 0.08", "O 73 (Ga3) 2.74 5.75 5.98 5.60 6.17 0.42", "O 91 (Ga3) 2.75 5.62 5.95 5.60 6.11 0.86", "O 138 (Ga3) 2.79 5.60 5.41 4.96 5.66 0.35", "O 162 (Ga3) 2.89 6.76 7.11 6.78 7.27 0.19", "O 109 (Ga3, was Ga2) 2.92 -5.94 5.48 5.06 5.69 0.67", "Ga 4 (4 O) 3.06 32.6 24.6 24.7 25.3 0.42", "Ga 10 (5 O) 3.24 19.3 15.8 15.9 16.2 0.96", "O 119 (Ga3) 3.28 5.95 5.44 5.02 5.61 0.58", "O 122 (Ga3) 3.43 6.31 6.24 5.83 6.45 0.17", "O 104 (Ga3) 3.50 5.64 4.12 3.72 4.34 0.51", "Ga 14 (4 O) 3.60 18.1 18.5 18.6 19.0 0.91", "O 163 (Ga2) 3.89 -4.63 4.86 4.51 5.03 0.71"]}, "run_times": ["r²SCAN ground state, with core levels and field gradients, in VASP, 2 runs (179 to 180 atoms): 596 to 647 s each on 16 vCPUs (AMD EPYC, Intel Xeon).", "LAK ground state, with core levels and field gradients, in VASP (179 atoms): 931 s on 16 vCPUs (AMD EPYC).", "HSE06 ground state, with core levels and field gradients, in VASP (179 atoms): 2,535 s on 16 vCPUs (Intel Xeon)."]}